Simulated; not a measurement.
{"formula": "PdAuSnSb", "space_group": "P3m1", "property": "band gap", "method": {"name": "HSE06, without phonons or spin–orbit coupling, but for the values that name the coupling", "program": "dft", "known_error": "In our tests HSE06 closed several narrow gaps, of up to 0.3 eV, and an optical one of 0.75 eV. A zero can also be false where the real crystal has a lower symmetry."}, "structure": {"cell": {"a": 4.238, "c": 5.596}, "sites": [["Pd", "1a", 0, 0, 0], ["Au", "1a", 0, 0, 0.4979], ["Sn", "1b", "1/3", "2/3", 0.2308], ["Sb", "1c", "2/3", "1/3", 0.7696]], "relaxed_in": "r²SCAN", "starting_structure": "a calculated one from the Alexandria database"}, "values": {"band_gap_eV": 0.0, "band_gap_with_spin_orbit_eV": 0.0}, "ground_state": {"method": "r²SCAN", "program": "dft", "energy_above_hull_meV_per_atom": 11, "band_gap_eV": 0.0, "band_gap_with_spin_orbit_eV": 0.0, "magnetic_order": "none"}, "notes_on_the_results": {"notes": ["When HSE06 is made self-consistent with spin–orbit coupling, there is still no gap."]}, "run_times": {"this_property": ["HSE06 single point with band energies (4 atoms, 240 k-points, bands at 5 k-points): 22 s on 16 vCPUs (AMD EPYC).", "r²SCAN+SOC single point with band energies (4 atoms, 384 k-points, with a search for the band edges over many further k-points): 10 s on 16 vCPUs (AMD EPYC).", "HSE06+SOC single point with band energies (4 atoms, 240 k-points, bands at 3 k-points): 3.4 min on 16 vCPUs (AMD EPYC).", "Together these used 63 vCPU-minutes."]}}